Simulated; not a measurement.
{"formula": "Cs3Be2PaO6", "space_group": "P-3m1", "property": "relaxed structure and formation energy", "method": {"name": "r²SCAN", "program": "dft", "known_error": "On compounds of Pa to Cm in our tests, with or without rVV10, it missed over 50 measured formation enthalpies by 0.07 to 0.08 eV per atom and 147 volumes by 2.2% on average. Its competing phases and elements may have used any of our builds. Put on one zero, their energies agreed within 0.13 meV per atom in nine of ten, but about one magnetic run in fifty ended in another state."}, "notes": ["A learned potential took the relaxation's first steps, and DFT finished it. No distortion of lower symmetry was looked for, except any that an order of spins or orbitals brings, so the crystal may be unstable against one.", "The values with spin–orbit coupling rest on a further run, with no atom moved. All the others leave it out. With Pa to Cm we haven't tested the coupling's effect on the formation energy against measurement, and it can differ much between functionals and between programs.", "The hull is built from a list of measured and predicted phases of these elements, in the same method. Most of those were relaxed by a learned potential and then loosely by DFT, which in a few left the potential's cell as it was.", "In our tests the cohesive energies of Th to Cm missed by up to 1 eV per atom.", "A label such as Cs1 counts that element's sites, in the structure's order.", "The formation energy is relative to bcc Cs, hcp Be, tetragonal Pa and O₂ molecules.", "Our list of phases has no other structure of this formula, so none was compared.", "Few compounds of Pa have been made, so a missing competing phase is likelier than usual.", "Protactinium has no stable isotope, so this crystal is radioactive.", "Where empty 5f levels set the gap, that in r²SCAN can be far narrower than a hybrid functional's, and we haven't tested it against measurement."], "structure": {"cell": {"a": 5.804, "c": 7.653}, "sites": [["Cs", "1a", 0, 0, 0], ["Cs", "2d", "1/3", "2/3", 0.2312], ["Be", "2d", "1/3", "2/3", 0.6657], ["Pa", "1b", 0, 0, 0.5], ["O", "6i", 0.1779, 0.8221, 0.6674]], "relaxed_in": "r²SCAN", "before_relaxation": {"source": "a calculated one from the Alexandria database", "space_group": "P-3m1", "cell": {"a": 5.845, "c": 7.763}, "sites": [["Cs", "1a", 0, 0, 0], ["Cs", "2d", "1/3", "2/3", 0.2356], ["Be", "2d", "1/3", "2/3", 0.6647], ["Pa", "1b", 0, 0, 0.5], ["O", "6i", 0.1779, 0.8221, 0.6657]]}}, "values": {"formation_energy_eV_per_atom": -2.687, "energy_above_hull_meV_per_atom": 14, "cohesive_energy_eV_per_atom": 5.44, "band_gap_eV": 3.27, "gap_is_direct": true, "least_direct_gap_eV": 3.27, "density_g_per_cm3": 5.53, "volume_Å3_per_atom": 18.61, "magnetic_order": "none", "formation_energy_with_spin_orbit_eV_per_atom": -2.698, "band_gap_with_spin_orbit_eV": 3.27, "least_direct_gap_with_spin_orbit_eV": 3.27, "dimensions_of_bonding": 3, "is_polar": false, "nearest_neighbours_Å": {"Be–O": 1.56, "Pa–O": 2.2, "Cs–O": 3.01}, "neighbours": {"Cs1": "6 O at 3.11 Å", "Cs2": "6 O at 3.01 Å [3 more O at 3.69 Å]", "Be": "3 O at 1.56 Å [BeO₃ trigonal plane]", "Pa": "6 O at 2.20 Å [PaO₆ octahedron]", "O": "1 Be at 1.56 Å, 1 Pa at 2.20 Å and 3 Cs (2 at 3.01 and 1 at 3.11 Å)"}, "shortest_distances_of_other_pairs_Å": {"Cs–Be": 3.33, "Be–Pa": 3.58, "Cs–Cs": 3.79, "Cs–Pa": 3.83}, "lowest_mixture_of_other_formulas": [{"formula": "Cs2Be2O3", "space_group": "Pnma", "share_of_atoms": 0.583, "formation_energy_eV_per_atom": -2.272, "structure_is_by_analogy": true}, {"formula": "CsPaO3", "space_group": "Fd-3m", "share_of_atoms": 0.417, "formation_energy_eV_per_atom": -3.303, "structure_is_from": "our own calculations"}], "energy_above_that_mixture_meV_per_atom": 14}, "notes_on_the_results": {"notes": ["Through its 3 O, Be shares corners with 3 Pa. Through its 6 O, Pa shares corners with 6 Be. That count leaves out Cs.", "The relaxed crystal is itself among the listed phases, one from Alexandria.", "No moments survive from a start with parallel spins.", "The band gap is direct, at A. The valence bands are as high at Γ, to within 0.01 eV."]}, "run_times": {"relaxation_and_ground_state": ["The learned potential PET-MAD, first guess at the structure, which DFT may not use (12 atoms): 9 s on 4 vCPUs (Intel Xeon).", "r²SCAN single point, 3 runs (12 atoms): from 5 s (36 k-points) to 14 s (48 k-points, spin-polarised) on 4 vCPUs, summing to 29 s.", "r²SCAN relaxation (12 atoms, 48 k-points, 6 steps): 10 s on 4 vCPUs (AMD EPYC).", "r²SCAN single point with band energies, 2 runs (12 atoms, 48 k-points): 5 s (bands at 8 k-points) and 6 s (bands at 39 k-points) on 4 vCPUs.", "r²SCAN+SOC single point with band energies (12 atoms, 36 k-points, bands at 10 k-points): 4 s on 16 vCPUs (AMD EPYC).", "Together these used 5.0 vCPU-minutes."]}}